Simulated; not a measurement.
{"formula": "Ni8AlAs2", "space_group": "Immm", "property": "electric field gradients and quadrupole couplings", "method": {"name": "r²SCAN", "program": "our DFT code", "known_error": "In our tests on 74 crystals, 83 quadrupole couplings of various elements lay typically 10% from the measured ones, and within 25% four times in five, though small ones can be far off."}, "notes": ["The gradients are for atoms at rest. Vzz is the tensor's principal value of largest size. A coupling is the size of eQVzz/h, for the isotope's tabulated quadrupole moment Q (Stone, IAEA, INDC(NDS)-0833, 2021). A site's number counts its element's sites in the structure's order."], "caution": "Some of these results are doubtful; see the notes after them.", "structure": {"cell": {"a": 3.597, "b": 6.499, "c": 10.93}, "sites": [["Ni", "4g", 0, 0.2855, 0], ["Ni", "4i", 0, 0, 0.1514], ["Ni", "8l", 0, 0.2337, 0.3342], ["Al", "2b", 0, 0.5, 0.5], ["As", "4j", 0.5, 0, 0.3254]], "relaxed_in": "r²SCAN", "starting_structure": "a calculated one from the Alexandria database"}, "values": {"sites": {"Ni1": {"Vzz_1e21_V_per_m2": 1.01, "asymmetry": 0.33, "isotope": "61Ni", "quadrupole_coupling_size_MHz": 3.94, "highest_NQR_line_MHz": 2.01}, "Ni2": {"Vzz_1e21_V_per_m2": -3.09, "asymmetry": 0.3, "isotope": "61Ni", "quadrupole_coupling_size_MHz": 12.1, "highest_NQR_line_MHz": 6.14}, "Ni3": {"Vzz_1e21_V_per_m2": -2.5, "asymmetry": 0.97, "isotope": "61Ni", "quadrupole_coupling_size_MHz": 9.78, "highest_NQR_line_MHz": 5.61}, "Al": {"Vzz_1e21_V_per_m2": -0.43, "asymmetry": 0.03, "isotope": "27Al", "quadrupole_coupling_size_MHz": 1.53, "highest_NQR_line_MHz": 0.458}, "As": {"Vzz_1e21_V_per_m2": -2.41, "asymmetry": 0.78, "Vzz_axis": "along a", "isotope": "75As", "quadrupole_coupling_size_MHz": 18.1, "highest_NQR_line_MHz": 9.94}}}, "ground_state": {"method": "r²SCAN", "program": "our DFT code", "energy_above_hull_meV_per_atom": 39, "magnetic_order": "none"}, "notes_on_the_results": {"notes": ["By Löwdin's projections, As's p orbital along the axis of Vzz holds 1.30 electrons, and the two across it 1.28 each on average. These counts move charge from anions to cations, so they compare only between sites with like neighbours, and to about 0.03 electron. In our tests an imbalance of under 0.2 electron followed the gradient poorly.", "The gradient at Ni1, Ni2 and Ni3 is less sure than the known error says. In our repeats of gradients over 0.3 × 10²¹ V/m² that passed our other checks, our DFT code's and VASP's sizes differed by over a quarter at 17 of 48 sites of Ni and 12 of 44 of Ir, against 4% of all others.", "At Ni1, Ni2, Ni3 and Al, a coarser mesh of k-points may change the gradient by up to a quarter, or by 0.04 × 10²¹ V/m² where it is small.", "Where the asymmetry is near 1, Vzz's sign and axis say little."]}, "run_times": {"this_property": ["Our DFT code, r²SCAN single point with electric field gradients (11 atoms, 1,500 k-points): 21 s on 16 vCPUs (Intel Xeon).", "Our DFT code, r²SCAN single point with electric field gradients (11 atoms, 768 k-points): 42 s on 4 vCPUs (AMD EPYC).", "Our DFT code, r²SCAN single point (11 atoms, 768 k-points): 54 s on 4 vCPUs (AMD EPYC).", "Together these used 12 vCPU-minutes."]}}